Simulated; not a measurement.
{"formula": "TiTcFeSb", "space_group": "F-43m", "property": "relaxed structure and formation energy", "method": {"name": "r²SCAN", "program": "dft", "known_error": "On compounds other than oxides and halides in our tests, it missed measured formation enthalpies by 0.06 eV per atom and volumes by 1.6% on average. Its competing phases and elements may have used any of our builds. Put on one zero, their energies agreed within 0.13 meV per atom in nine of ten, but about one magnetic run in fifty ended in another state."}, "notes": ["A learned potential took the relaxation's first steps, and DFT finished it. No distortion of lower symmetry was looked for, except any that an order of spins or orbitals brings, so the crystal may be unstable against one.", "The values with spin–orbit coupling rest on a further run, with no atom moved. All the others leave it out.", "The hull is built from a list of measured and predicted phases of these elements, in the same method. Most of those were relaxed by a learned potential and then loosely by DFT, which in a few left the potential's cell as it was.", "In our tests the cohesive energies of 22 transition metals missed by 0.4 eV per atom on average, and a compound carries its elements' errors in proportion.", "The density takes Tc's mass number as 98.", "Our list of phases has no other structure of this formula, so none was compared.", "r²SCAN puts the magnetic metals Cr, Fe and Co too low in energy beside many of their compounds, so one that has been made can seem unstable, most of all where that element is among its competing phases. In our tests, the formation energies of CoSb, Co₂P, Zr₂Co, HfCo₂, FeGe, FeSi and Cr₃Si lay about 0.1 to 0.2 eV per atom above measured ones, but those of Pt's alloys with Cr or Fe (CrPt₃, FePt, FePt₃ and Fe₃Pt) lay about as far below.", "Technetium has no stable isotope, so this crystal is radioactive."], "caution": "Some of these results are doubtful; see the notes after them.", "structure": {"cell": {"a": 6.152}, "sites": [["Ti", "4a", 0, 0, 0], ["Tc", "4c", 0.25, 0.25, 0.25], ["Fe", "4d", 0.75, 0.75, 0.75], ["Sb", "4b", 0.5, 0.5, 0.5]], "relaxed_in": "r²SCAN", "before_relaxation": {"source": "a calculated one from the Open Quantum Materials Database", "space_group": "F-43m", "cell": {"a": 6.183}, "sites": [["Ti", "4a", 0, 0, 0], ["Tc", "4c", 0.25, 0.25, 0.25], ["Fe", "4d", 0.75, 0.75, 0.75], ["Sb", "4b", 0.5, 0.5, 0.5]]}}, "values": {"formation_energy_eV_per_atom": -0.237, "energy_above_hull_meV_per_atom": 109, "cohesive_energy_eV_per_atom": 4.78, "band_gap_eV": 0.5, "gap_is_direct": false, "least_direct_gap_eV": 0.63, "density_g_per_cm3": 9.22, "volume_Å3_per_atom": 14.55, "magnetic_order": "none", "formation_energy_with_spin_orbit_eV_per_atom": -0.232, "band_gap_with_spin_orbit_eV": 0.49, "least_direct_gap_with_spin_orbit_eV": 0.63, "dimensions_of_bonding": 3, "is_polar": false, "nearest_neighbours_Å": {"Tc–Sb": 2.66, "Ti–Fe": 2.66, "Ti–Tc": 2.66}, "neighbours": {"Ti": "4 Tc at 2.66 Å, 4 Fe at 2.66 Å and 6 Sb at 3.08 Å", "Tc": "4 Sb at 2.66 Å, 4 Ti at 2.66 Å and 6 Fe at 3.08 Å", "Fe": "4 Ti at 2.66 Å, 4 Sb at 2.66 Å and 6 Tc at 3.08 Å", "Sb": "4 Tc at 2.66 Å, 4 Fe at 2.66 Å and 6 Ti at 3.08 Å"}, "lowest_mixture_of_other_formulas": [{"formula": "TiTc2Sb", "space_group": "Fm-3m", "share_of_atoms": 0.5, "formation_energy_eV_per_atom": -0.408, "structure_is_from": "the Materials Project"}, {"formula": "TiSb", "space_group": "P6_3/mmc", "share_of_atoms": 0.25, "formation_energy_eV_per_atom": -0.567, "structure_is_from": "the Materials Project"}, {"formula": "Fe", "share_of_atoms": 0.25}], "energy_above_that_mixture_meV_per_atom": 109}, "notes_on_the_results": {"notes": ["With a gap as narrow as this crystal's, r²SCAN can put the wrong valley lowest, as it does in Ge.", "The formation energy is relative to ω-Ti (lower in r²SCAN than its usual form), hcp Tc, ferromagnetic bcc Fe and rhombohedral Sb.", "No moments survive from a start with parallel spins.", "The band gap is indirect, from Γ to X. The least direct gap lies at Γ.", "In r²SCAN, a gap as narrow as this crystal's is often half the real one, or less."]}, "run_times": {"relaxation_and_ground_state": ["The learned potential PET-OMat, first guess at the structure, which DFT may not use (4 atoms): 6 s on 4 vCPUs (AMD EPYC).", "r²SCAN single point, 4 runs (4 atoms): from 4 s (9×9×9 k-mesh) to 8 s (864 k-points) on 4 vCPUs, summing to 25 s.", "r²SCAN relaxation (4 atoms, 7×7×7 k-mesh, 4 steps): 9 s on 4 vCPUs (Intel Xeon).", "r²SCAN single point with band energies, 2 runs (4 atoms, 7×7×7 k-mesh): 5 s (bands at 5 k-points) and 8 s (bands at 73 k-points) on 4 vCPUs (Intel Xeon).", "r²SCAN+SOC single point with band energies (4 atoms, 6×6×6 k-mesh, bands at 7 k-points): 9 s on 4 vCPUs (Intel Xeon).", "Together these used 4.1 vCPU-minutes."]}}